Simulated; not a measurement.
{"conductor": "Al (fcc)", "boundary": "Σ5 (210)[001] symmetric tilt boundary", "disorientation_deg": 36.9, "guest": "Cu", "series": ["The resistance that guests add to the Σ5 (210)[001] symmetric tilt boundary of Al (fcc)", "The resistance that Cu adds to conductors' grain boundaries"], "method": "Landauer transmission at zero bias between two semi-infinite perfect crystals, from plane-wave PAW DFT in our DFT code, in r²SCAN, PBEsol and LAK (the meta-GGA of Lebeda, Aschebrock and Kümmel), all on one structure. The junction's potential comes from a slab of 58 atoms, with about 15 Å or more of each crystal, k-points that span 38 Å or more, a Gaussian smearing of 0.1 eV and no search for lower electronic states. Each crystal's potential comes from a bulk run of its own. The plane waves fade out smoothly around 450 eV in r²SCAN, 360 eV in PBEsol and 570 eV in LAK. The conductance per area, G, is averaged over the electrons' energies at 300 K, with the atoms at rest, and is summed over 2,035 inequivalent k-points in r²SCAN, which the program refined. With G₁ and G₂ the perfect crystals' ballistic conductances, the specific resistance is 1/G − (1/G₁ + 1/G₂)/2, a formula that takes the arriving electrons' directions to be randomised. 1 fΩ m² is 10⁻¹⁵ Ω m². Those sizes and methods are of the cell with 5.61 guests per nm². The clean boundary has the same cutoffs, in its own repeat.", "structure_found_by": "The clean boundary is flat, ordered and at 0 K. 1,592 trials on interatomic potentials, ranked by the learned potential PET-MAD, proposed its forms. r²SCAN relaxed the best in a periodic bicrystal, whose boundaries are about 15 Å apart, and this is the lowest that ended soundly, or the simplest that ties with it. It was then set between two perfect crystals at r²SCAN's lattice, which were held at the offset of that bicrystal's grains, and r²SCAN relaxed the 21 Å between them again, in a slab with about 7 Å or more of each. At 1.12 guests per nm², a learned potential proposed the guest's sites, r²SCAN relaxed 7 of them, and the lowest sound one was taken. Each denser cell starts from that site in a smaller repeat, with no new search, so it needn't be the lowest form at its coverage, and whether it would form wasn't calculated. Every cell was relaxed as a bicrystal with guests at one of its two boundaries, whose grains could part and slide, and then between perfect crystals as the clean one was. The guests are an ordered array, and not a random one. The dilute guest had no moment over 0.1 μB, so no cell has spin.", "tests": "On 15 ordered grain boundaries in 11 conductors, 25 Å of each crystal in the slab changed the resistance by at most 0.5%. Relaxing a region about 10 Å thicker around each of those boundaries changed its resistance by at most 2%. As a second code, SIESTA with TBtrans repeated 200 of our smaller ordered boundaries in PBEsol, on the same structures and by the same formula. Of those, 95 had a guest, and 183 were drawn at random. It gave no result on 2 more. Our DFT code's whole resistance differed from SIESTA's by a median 1.3%, and by at most 20%. In seven null tests, in which the guest was the host's own atom in a shaken supercell, the resistance came within 1.5% of the clean boundary's, and our margin for a real change is twice that. Without the refined run, what the guests add in the main method moved by a median 0.2% of the clean boundary's resistance, and by at most 3%, in 51 cells of 19 cases. A null test at copper's coherent twin was then 3.6% off, so without that run the margin is 7% at a boundary that reflects under a tenth.", "lab_check": "We found no usable measurement of what a known amount of an impurity adds to a boundary's resistance. On elemental metals' clean boundaries this method missed its lab check, as in earlier studies, since real polycrystals resisted up to several times as much.", "the_dilute_site": {"about": "In r²SCAN, PBEsol and RPBE, on r²SCAN's structures, scaled to each method's lattice, at a fixed length and at 0 K. A negative energy favours the boundary over the guest's lowest site in the bulk. In 20 tests, twice the area moved such an energy by about 0.04 eV on average (3 to 6% of the mean size), and by 0.2 eV at most. The lab check above isn't of these energies.", "sort": "an added atom", "distance_from_the_boundary's_plane_A": 0.01, "segregation_energy_eV": {"r²SCAN": -0.57, "PBEsol": -0.61, "RPBE": -0.47}}, "by_coverage": [{"guests_per_nm2": 1.12, "guests'_spacing_along_their_rows_and_between_those_A": [8.9, 10.0], "doubts": ["Some of these results are doubtful; see the notes after them."], "results": {"r²SCAN": {"specific_resistance_fOhm_m2": 0.432, "conductance_per_fOhm_m2": 0.8773, "perfect_crystal's_ballistic_conductance_per_fOhm_m2": 1.41, "percent_of_channels_reflected": 37.9, "program's_estimate_of_the_k_sum's_error_in_the_conductance_percent": 0.8}, "PBEsol": {"specific_resistance_fOhm_m2": 0.384, "conductance_per_fOhm_m2": 0.9494, "perfect_crystal's_ballistic_conductance_per_fOhm_m2": 1.49, "percent_of_channels_reflected": 36.4, "program's_estimate_of_the_k_sum's_error_in_the_conductance_percent": 0.7}, "LAK": {"specific_resistance_fOhm_m2": 0.444, "conductance_per_fOhm_m2": 0.8569, "perfect_crystal's_ballistic_conductance_per_fOhm_m2": 1.38, "percent_of_channels_reflected": 38.1, "program's_estimate_of_the_k_sum's_error_in_the_conductance_percent": 0.8}}, "clean_boundary's_specific_resistance_fOhm_m2": {"r²SCAN": 0.437, "PBEsol": 0.386, "LAK": 0.45}, "added_resistance_fOhm_m2": {"r²SCAN": -0.005, "PBEsol": -0.002, "LAK": -0.005}, "added_as_percent_of_the_clean": {"r²SCAN": -1, "PBEsol": -1, "LAK": -1}, "agreement": "The change is within our margin of 3% in every method.", "in_r²SCAN": {"guest's_neighbours_within_1.25_times_its_shortest_bonds_A": {"Al": [2.44, 2.44, 2.53, 2.53, 2.53, 2.53, 2.59, 2.75, 2.75]}, "widening_over_the_clean_boundary_A": 0.1, "grains'_slide_from_the_start_A": 0.01, "largest_change_in_a_distance_under_3.5_A_from_the_start_A": 0.05, "guest's_Bader_charge_e": "left out, as the program doubted its basins"}, "notes_on_the_results": {"doubts": ["In r²SCAN and PBEsol and LAK this cell or the clean one lacks the second, refined self-consistent run, so their difference is less sure."]}}, {"guests_per_nm2": 2.8, "guests'_spacing_along_their_rows_and_between_those_A": [4.9, 7.3], "doubts": ["Some of these results are doubtful; see the notes after them."], "results": {"r²SCAN": {"specific_resistance_fOhm_m2": 0.413, "conductance_per_fOhm_m2": 0.8922, "perfect_crystal's_ballistic_conductance_per_fOhm_m2": 1.41, "percent_of_channels_reflected": 36.8, "program's_estimate_of_the_k_sum's_error_in_the_conductance_percent": 0.6}, "PBEsol": {"specific_resistance_fOhm_m2": 0.372, "conductance_per_fOhm_m2": 0.96, "perfect_crystal's_ballistic_conductance_per_fOhm_m2": 1.49, "percent_of_channels_reflected": 35.7, "program's_estimate_of_the_k_sum's_error_in_the_conductance_percent": 0.7}, "LAK": {"specific_resistance_fOhm_m2": 0.425, "conductance_per_fOhm_m2": 0.872, "perfect_crystal's_ballistic_conductance_per_fOhm_m2": 1.38, "percent_of_channels_reflected": 37.0, "program's_estimate_of_the_k_sum's_error_in_the_conductance_percent": 0.6}}, "clean_boundary's_specific_resistance_fOhm_m2": {"r²SCAN": 0.437, "PBEsol": 0.386, "LAK": 0.45}, "added_resistance_fOhm_m2": {"r²SCAN": -0.024, "PBEsol": -0.014, "LAK": -0.025}, "added_as_percent_of_the_clean": {"r²SCAN": -6, "PBEsol": -4, "LAK": -6}, "agreement": "All 3 methods with a value have it lower the resistance, by 4% to 6%.", "in_r²SCAN": {"guest's_neighbours_within_1.25_times_its_shortest_bonds_A": {"Al": [2.44, 2.44, 2.53, 2.53, 2.54, 2.54, 2.6, 2.71, 2.78]}, "widening_over_the_clean_boundary_A": 0.24, "grains'_slide_from_the_start_A": 0.0, "largest_change_in_a_distance_under_3.5_A_from_the_start_A": 0.13, "guest's_Bader_charge_e": "left out, as the program doubted its basins"}, "notes_on_the_results": {"doubts": ["In r²SCAN and PBEsol and LAK this cell or the clean one lacks the second, refined self-consistent run, so their difference is less sure."]}}, {"guests_per_nm2": 5.61, "guests'_spacing_along_their_rows_and_between_those_A": [4.0, 4.5], "doubts": ["Some of these results are doubtful; see the notes after them."], "results": {"r²SCAN": {"specific_resistance_fOhm_m2": 0.414, "conductance_per_fOhm_m2": 0.8912, "perfect_crystal's_ballistic_conductance_per_fOhm_m2": 1.41, "percent_of_channels_reflected": 36.9, "program's_estimate_of_the_k_sum's_error_in_the_conductance_percent": 0.6}, "PBEsol": {"specific_resistance_fOhm_m2": 0.375, "conductance_per_fOhm_m2": 0.9574, "perfect_crystal's_ballistic_conductance_per_fOhm_m2": 1.49, "percent_of_channels_reflected": 35.9, "program's_estimate_of_the_k_sum's_error_in_the_conductance_percent": 0.6}, "LAK": {"specific_resistance_fOhm_m2": 0.424, "conductance_per_fOhm_m2": 0.8724, "perfect_crystal's_ballistic_conductance_per_fOhm_m2": 1.39, "percent_of_channels_reflected": 37.0, "program's_estimate_of_the_k_sum's_error_in_the_conductance_percent": 0.5}}, "clean_boundary's_specific_resistance_fOhm_m2": {"r²SCAN": 0.437, "PBEsol": 0.386, "LAK": 0.45}, "added_resistance_fOhm_m2": {"r²SCAN": -0.023, "PBEsol": -0.011, "LAK": -0.025}, "added_as_percent_of_the_clean": {"r²SCAN": -5, "PBEsol": -3, "LAK": -6}, "agreement": "The change is within our margin of 3% in some of the methods.", "in_r²SCAN": {"guest's_neighbours_within_1.25_times_its_shortest_bonds_A": {"Al": [2.46, 2.46, 2.54, 2.54, 2.54, 2.54, 2.61, 2.73, 2.73]}, "widening_over_the_clean_boundary_A": 0.43, "grains'_slide_from_the_start_A": 0.01, "largest_change_in_a_distance_under_3.5_A_from_the_start_A": 0.22, "guest's_Bader_charge_e": "left out, as the program doubted its basins"}, "notes_on_the_results": {"doubts": ["In r²SCAN and PBEsol and LAK this cell or the clean one lacks the second, refined self-consistent run, so their difference is less sure."]}}], "the_boundary": {"about": "In r²SCAN, for the clean boundary in the periodic bicrystal. A bond joins atoms within 3.41 Å. An atom is disturbed if its neighbours lie, as a root mean square, over a tenth of the shortest bond from their places in either grain.", "lattice_constants_A": [3.995, 3.995, 3.995], "energy_J_m2": 0.65, "excess_volume_A3_per_A2": 0.49, "repeat's_area_A2": 17.8, "the_boundary's_plane_is": "a mirror", "disturbed_atoms_per_nm2": 28.0, "net_bonds_missing_per_nm2": 16.8, "shortest_distances_A": {"bicrystal": {"Al–Al": 2.54}, "bulk": {"Al–Al": 2.82}}}, "structure_at_5.61_guests_per_nm2": {"guest's_place_among_the_atoms_between_counted_from_0": 11, "repeat_in_the_plane_A": [[3.9947, 0.0, 0.0], [-1.9973, 4.4662, 0.0]], "lower_crystal": {"fills_the_heights_below_A": 4.315, "vectors_A": [[-3.9947, 0.0, 0.0], [-1.9973, -4.4662, 0.0], [-1.9973, -1.7865, 0.8932]], "atoms_A": [["Al", 0.001, -0.018, 7.441]]}, "atoms_between_A": [["Al", 0.001, 0.867, 4.78], ["Al", 0.001, 3.538, 5.673], ["Al", 1.998, 1.746, 6.558], ["Al", 1.998, 4.423, 7.455], ["Al", 0.001, 2.633, 8.355], ["Al", 1.998, 0.85, 9.253], ["Al", 1.998, 3.528, 10.144], ["Al", 0.001, 1.757, 11.053], ["Al", 0.001, 4.429, 11.957], ["Al", 1.998, 2.728, 12.864], ["Al", 0.001, 0.887, 13.698], ["Cu", 1.998, 1.648, 15.073], ["Al", 0.001, 3.508, 15.073], ["Al", 0.001, 0.886, 16.448], ["Al", 1.998, 2.727, 17.283], ["Al", 0.0, 4.427, 18.189], ["Al", 0.0, 1.755, 19.093], ["Al", 1.998, 3.526, 20.002], ["Al", 1.998, 0.848, 20.893], ["Al", 0.0, 2.63, 21.791], ["Al", 1.998, 4.42, 22.691], ["Al", 1.998, 1.742, 23.589], ["Al", 0.0, 3.534, 24.473], ["Al", 0.0, 0.862, 25.366]], "upper_crystal": {"fills_the_heights_above_A": 25.831, "vectors_A": [[3.9947, 0.0, 0.0], [1.9973, 4.4662, 0.0], [1.9973, 1.7865, 0.8932]], "atoms_A": [["Al", 0.0, -0.023, 22.705]]}}, "run_times": ["r²SCAN relaxation between two leads, in our DFT code, 2 runs (39 to 40 atoms): 9 to 55 s each on 16 vCPUs (AMD EPYC, Intel Xeon).", "r²SCAN relaxation of a bicrystal and its third vector, in our DFT code, 2 runs (160 to 161 atoms): 8 to 11 s each on one H100.", "r²SCAN relaxation between two leads, in our DFT code, 2 runs (79 to 196 atoms): 58 to 106 s each on 32 vCPUs (AMD EPYC 9755, Intel Xeon).", "r²SCAN transmission in our DFT code, 2 runs (115 to 286 atoms): 689 to 8,692 s each on 32 vCPUs (AMD EPYC, AMD EPYC 9755).", "PBEsol transmission in our DFT code, 2 runs (115 to 286 atoms): 1,465 to 4,005 s each on 32 vCPUs (Intel Xeon).", "LAK transmission in our DFT code, 2 runs (115 to 286 atoms): 1,666 to 29,343 s each on 32 vCPUs (AMD EPYC 9755, Intel Xeon).", "r²SCAN transmission in our DFT code, 2 runs (57 to 58 atoms): 170 to 1,074 s each on 16 vCPUs (AMD EPYC 9R45, Intel Xeon 6975P-C).", "PBEsol transmission in our DFT code, 2 runs (57 to 58 atoms): 363 to 1,022 s each on 16 vCPUs (Intel Xeon, Intel Xeon 6975P-C).", "LAK transmission in our DFT code, 2 runs (57 to 58 atoms): 260 to 1,158 s each on 16 vCPUs (AMD EPYC 9R45, Intel Xeon 6975P-C).", "r²SCAN relaxation of a bicrystal and its third vector, in our DFT code, 4 runs (32 to 65 atoms): 10 to 101 s each on 16 vCPUs (AMD EPYC, Intel Xeon, Intel Xeon 6975P-C)."]}